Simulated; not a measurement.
{"formula": "Ag2MnAlTe4", "space_group": "I-4", "property": "phonon spectrum", "method": {"name": "harmonic phonons by finite displacements in r²SCAN+rVV10", "program": "The DFT code for the forces and phonopy 4.13 for the interpolation, with our own scripts for the force constants and sums", "known_error": "In our tests on crystals that r²SCAN makes magnetic metals, the highest optical frequency at Γ, without any longitudinal shift, was typically 4% from the measured one and at worst 19% (12 crystals), but it gave a stable ferromagnet (hcp Co) a large imaginary mode in two programs."}, "notes": ["The force constants are from frozen waves at 4 distinct wavevectors, on a superlattice that is at least 12 Å across.", "The electrons are smeared by 0.15 eV, which weakens any anomaly that comes from the Fermi surface.", "The sums over the modes are given whether or not the crystal survives to each temperature, and leave out anharmonicity, thermal expansion, the electrons' part and the spins' part.", "The k-points can move a metal's low modes far: in our tests a denser mesh raised one by half in one metal, and made a large imaginary one real in another.", "An instability that the Fermi surface causes between the calculated wavevectors could be missed, as could a weak one to a uniform strain.", "The Debye temperature is that of a Debye spectrum with the same mean frequency, and can lie far from the usual one, which rests on the sound waves.", "The dispersion's lines are in the reciprocal axes of the conventional cell, and run from Γ up to the wave that doubles the primitive cell. A point with * is interpolated, which is least sure for the lowest branches, and can make a real mode imaginary.", "Wavevectors q are in the reciprocal axes of the conventional cell.", "The values leave out spin–orbit coupling.", "The remaining notes are on the crystal's structure and ground state.", "r²SCAN+rVV10 can give a metal moments that are too large, or that the real one lacks, and can choose the wrong order."], "caution": "The crystal's structure or ground state is in some doubt; see the notes after the results.", "values": {"has_imaginary_modes": false, "highest_frequency_cm-1": 302, "optical_frequencies_at_gamma_cm-1": [33, 33, 51, 54, 62, 62, 118, 122, 122, 122, 129, 135, 139, 140, 140, 201, 201, 205, 298, 298, 302], "frequencies_at_zone_boundary_cm-1": {"q = (1/2, 0, 1/2)": [27, 28, 36, 37, 45, 52, 58, 61, 85, 89, 107, 116, 125, 129, 136, 139, 140, 142, 202, 202, 204, 296, 296, 298], "q = (1/2, 1/2, 0)": [28, 29, 31, 32, 35, 38, 50, 62, 96, 99, 108, 111, 130, 133, 135, 136, 139, 144, 200, 204, 206, 292, 296, 298], "q = (0, 0, 1)": [28, 28, 34, 34, 40, 42, 51, 51, 82, 87, 122, 122, 126, 129, 130, 137, 137, 140, 201, 201, 208, 297, 299, 299]}, "dispersion_cm-1": {"(ζ, 0, 0)": {"ζ = 0": [0, 0, 0, 33, 33, 51, 54, 62, 62, 118, 122, 122, 122, 129, 135, 139, 140, 140, 201, 201, 205, 298, 298, 302], "ζ = 1/4*": [19, 20, 32, 37, 41, 52, 52, 60, 63, 109, 112, 124, 124, 128, 135, 140, 140, 141, 202, 202, 204, 297, 297, 301], "ζ = 1/2*": [28, 32, 33, 39, 49, 52, 53, 60, 79, 98, 103, 120, 121, 130, 136, 138, 140, 142, 202, 203, 204, 296, 297, 298], "ζ = 3/4*": [28, 32, 35, 37, 41, 46, 51, 55, 89, 90, 108, 121, 123, 131, 134, 137, 139, 141, 201, 202, 206, 297, 297, 298], "ζ = 1": [28, 28, 34, 34, 40, 42, 51, 51, 82, 87, 122, 122, 126, 129, 130, 137, 137, 140, 201, 201, 208, 297, 299, 299]}, "(ζ, ζ, 0)": {"ζ = 0": [0, 0, 0, 33, 33, 51, 54, 62, 62, 118, 122, 122, 122, 129, 135, 139, 140, 140, 201, 201, 205, 298, 298, 302], "ζ = 1/8*": [10, 15, 30, 33, 35, 52, 53, 61, 63, 113, 115, 124, 126, 128, 135, 139, 140, 141, 201, 202, 204, 297, 298, 301], "ζ = 1/4*": [19, 27, 32, 35, 48, 49, 55, 60, 65, 106, 111, 120, 127, 130, 134, 139, 140, 142, 202, 203, 204, 295, 297, 300], "ζ = 3/8*": [26, 30, 33, 33, 39, 43, 50, 63, 82, 104, 110, 112, 128, 133, 135, 137, 139, 144, 201, 204, 205, 293, 296, 299], "ζ = 1/2": [28, 29, 31, 32, 35, 38, 50, 62, 96, 99, 108, 111, 130, 133, 135, 136, 139, 144, 200, 204, 206, 292, 296, 298]}, "(0, 0, ζ)": {"ζ = 0": [0, 0, 0, 33, 33, 51, 54, 62, 62, 118, 122, 122, 122, 129, 135, 139, 140, 140, 201, 201, 205, 298, 298, 302], "ζ = 1/4*": [10, 10, 21, 33, 33, 51, 52, 61, 61, 119, 120, 122, 122, 128, 134, 139, 139, 140, 201, 201, 205, 298, 298, 302], "ζ = 1/2*": [19, 19, 33, 33, 38, 48, 52, 57, 57, 112, 122, 122, 122, 128, 133, 139, 139, 140, 201, 201, 206, 298, 298, 300], "ζ = 3/4*": [26, 26, 34, 34, 41, 44, 53, 53, 66, 100, 122, 122, 124, 128, 131, 138, 138, 140, 201, 201, 207, 298, 299, 299], "ζ = 1": [28, 28, 34, 34, 40, 42, 51, 51, 82, 87, 122, 122, 126, 129, 130, 137, 137, 140, 201, 201, 208, 297, 299, 299]}}, "density_of_states": {"bin_width_cm-1": 20, "percent_of_modes": [1, 17, 14, 3, 4, 10, 21, 5, 0, 0, 12, 0, 0, 0, 12, 0]}, "mean_frequency_cm-1": 127, "mean_frequency_by_element_cm-1": {"Ag": 84, "Mn": 165, "Al": 269, "Te": 103}, "debye_temperature_of_the_mean_frequency_K": 243, "widest_gap_cm-1": 84, "branch_groups": [{"branches": 18, "range_cm-1": [0, 144], "kinetic_energy_percent": {"Te": 60, "Ag": 33}}, {"branches": 3, "range_cm-1": [200, 208], "kinetic_energy_percent": {"Mn": 72, "Te": 28}}, {"branches": 3, "range_cm-1": [292, 302], "kinetic_energy_percent": {"Al": 88, "Te": 12}}], "zero_point_energy_meV_per_atom": 23.5, "vibrational_free_energy_meV_per_atom": {"50 K": 22, "100 K": 14, "200 K": -16, "298 K": -56, "600 K": -224, "1000 K": -506}, "vibrational_entropy_J_per_K_mol_atoms": {"50 K": 9.7, "100 K": 20.3, "200 K": 34.8, "298 K": 44.2, "600 K": 61.2, "1000 K": 73.9}, "isochoric_heat_capacity_J_per_K_mol_atoms": {"50 K": 11.9, "100 K": 18.6, "200 K": 22.8, "298 K": 23.9, "600 K": 24.7, "1000 K": 24.8}, "isochoric_specific_heat_at_298_K_J_per_g_K": 0.237, "mean_on_site_force_constant_N_per_m": {"Ag": 59, "Mn": 101, "Al": 124, "Te": 107}, "rms_displacement_along_one_axis_at_298_K_Å": {"Ag": 0.178, "Mn": 0.15, "Al": 0.144, "Te": 0.146}, "rms_displacement_along_one_axis_at_0_K_Å": {"Ag": 0.053, "Mn": 0.053, "Al": 0.058, "Te": 0.045}, "rms_displacement_by_axis_at_298_K_Å": {"Ag": {"c": 0.182, "perpendicular to c": 0.176}, "Mn": {"c": 0.146, "perpendicular to c": 0.152}, "Al": {"c": 0.145, "perpendicular to c": 0.144}, "Te": {"c": 0.148, "perpendicular to c": 0.145}}}, "structure": {"cell": {"a": 6.258, "c": 12.381}, "sites": [["Ag", "2a", 0, 0, 0], ["Ag", "2c", 0, 0.5, 0.25], ["Mn", "2b", 0, 0, 0.5], ["Al", "2d", 0, 0.5, 0.75], ["Te", "8g", 0.2346, 0.2539, 0.6265]], "relaxed_in": "r²SCAN+rVV10", "starting_structure": "a calculated one from the Alexandria database"}, "ground_state": {"method": "r²SCAN+rVV10", "program": "dft", "energy_above_hull_meV_per_atom": 51, "magnetic_order": "ferromagnetic"}, "notes_on_the_results": {"notes": ["The zone's boundary is listed only where a wave doubles the cell. The softest mode there has 59% of its kinetic energy on Te and 32% on Ag. Ag moves furthest.", "The forces are those of its calculated ferromagnetic order at 0 K.", "The remaining notes are on the crystal's structure and ground state.", "The Mn ions lie on a symmetry axis and, by a rough count from the net moment, may have their d level partly filled. Uniform strains that split it led to no clearly lower state, but no run started from a Jahn–Teller distortion that alternates from ion to ion. So r²SCAN+rVV10 could have missed a gap that needs such a distortion, or an order of the orbitals or charges."]}, "run_times": {"this_property": ["r²SCAN+rVV10 single point, 59 runs (spin-polarised): from 32 s (8 atoms, 8×8×8 k-mesh) to 3.0 min (16 atoms, 256 k-points) on 16 vCPUs (AMD EPYC), summing to 2.0 h.", "phonopy, phonon spectrum and thermal properties from given force constants (8 atoms): 2 s on 4 vCPUs (AMD EPYC).", "phonopy, phonon density of states from given force constants (8 atoms): 1 s on 4 vCPUs (AMD EPYC).", "phonopy, phonon dispersion from given force constants (8 atoms): 1 s on 4 vCPUs (AMD EPYC).", "Together these used 32 vCPU-hours."]}}